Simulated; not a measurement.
{"material": "amorphous SiO₂/largely crystalline HfO₂ with an oxide layer of 75% Y and 25% B", "family": "dipole layers between amorphous silica and largely crystalline hafnia", "design": {"dopant": "Y", "codopant": "B", "share": 25}, "added_cations_1e14_per_cm2": {"B": 1.81, "Y": 5.44}, "method": "Learned potentials made this structure. NEP89 quenched the two films, and PET-MAD relaxed them, and then, with every mass set to 25 u, melted the middle of the stack at 5000 K, held it at 3200 K for 4.5 ps, cooled it to 1400 K in 9 ps and then to 100 K, and relaxed it. r²SCAN at 500 eV (PAW, Γ point, dipole correction) then relaxed it for up to 12 steps, towards 0.12 eV/Å. Atoms tagged 0 stayed where the potentials put them, and those tagged 2 moved as one body. The undoped stacks' and crystalline oxides' values were calculated beforehand in the DFT code, with the same PAW files. A threshold shift is the vacuum step of a blank, which is the same stack with a layer of HfO₂, less this stack's.", "check_against_measurements": "This method missed its check: for six elements, differences between mean shifts were 0.32 V off, where 0.25 was allowed and predicting no change gives 0.44. That supports a large change's direction, and not its size. The other quantities are unchecked. No measured shift was compared for B. Measured with Y alone, in other stacks: −0.14 V for 0.1 nm of its oxide, and −0.22 V for 0.7 nm (Zheng et al., IEEE Transactions on Electron Devices, 2022).", "limits": "There is no silicon channel, gate metal or fixed charge, and the layer was put at the interface by hand. The potentials have no explicit long-range electrostatics. PET-MAD's energies favour large dipoles more than r²SCAN's do, so it probably exaggerates differences between layers. The slab's free faces can set its gap. The melt's height is fixed by an assumed volume for each oxide, which the added thickness mostly repeats.", "note": "This is one small glass. Its step scatters from glass to glass by 0.6 to 1.2 V, depending on the layer, so only the mean of many is a prediction. A state's shares are as the DFT code divides it among the atoms, and another division would give other shares.", "zero_of_the_shifts": "The blank only adds HfO₂ to HfO₂, which should shift nothing, yet its vacuum step lies 0.26 ± 0.05 V from that of the stack with no layer, for an unknown cause. So the zero of these shifts is unsure by about that much, and those from the blank were mostly more negative than the measured ones.", "threshold_shift_of_all_cells_V": {"mean": -0.289, "standard_error": 0.069, "cells": 127, "mean_from_the_stack_with_no_layer": -0.021}, "r2SCAN": {"vacuum_step_hafnia_less_silica_eV": -0.324, "slab_gap_eV": 4.18, "highest_filled_state_shares": {"O": 0.94, "Si": 0.0, "Hf": 0.01, "Y": 0.03, "B": 0.02}, "lowest_empty_state_shares": {"O": 0.55, "Si": 0.05, "Hf": 0.22, "Y": 0.18, "B": 0.0}, "threshold_shift_V": -1.071, "largest_force_left_eV_per_angstrom": 0.418, "dopants": {"B": {"effective_coordination_number": 2.96, "oxygen_bond_angstrom": 1.376, "share_of_its_oxygens_on_Si": 0.33, "share_of_its_oxygens_on_Hf": 0.33}, "Y": {"effective_coordination_number": 5.24, "oxygen_bond_angstrom": 2.245, "share_of_its_oxygens_on_Si": 0.56, "share_of_its_oxygens_on_Hf": 0.48}}, "Si_O_Si_bridges": 40, "oxygens_on_one_Si": 16, "O_O_bonds": 0}, "structure_from_the_learned_potentials": {"cell_angstrom": [10.5, 10.5, 29.0], "elements": "O O Si O Si O O O O O Si Si O O O O O O O Si O O Si O O O O O Si O O O O Si O Si O Si O O Si O O O Si O O O Si O Si Si Si Si Si O O O O O O O O O Si Si Si Si O Si O Si O O O Hf O O O O O O O Hf Hf O O O O O Hf Hf O O O O O O Hf Hf O O Hf O Hf O O Hf Hf O Hf Hf O O Hf O Hf O O Hf O O O O O O Hf O Hf O O Hf O O O Hf O Hf Hf O O Hf Hf O O O O Y B O Y O O Y O O B O Y O O Y Y O", "tags": "11101100100001111100010011001010101110101001101101000000001100000111111121221212111222211121221111211111122112211222122221212222112211121122211211111111111111111111", "positions_angstrom": [[0.32, 3.544, 11.888], [10.287, 4.107, 9.371], [1.838, 0.636, 9.439], [2.556, 7.418, 8.651], [10.348, 2.912, 10.478], [5.93, 1.474, 14.533], [2.048, 0.667, 7.824], [3.734, 3.728, 5.89], [1.392, 9.612, 9.746], [0.396, 8.59, 7.606], [4.088, 7.032, 8.3], [5.14, 9.681, 6.771], [4.251, 5.845, 7.213], [0.843, 8.133, 12.439], [3.99, 3.441, 14.509], [4.432, 3.764, 10.402], [0.31, 7.302, 9.948], [9.866, 6.025, 12.014], [7.866, 5.01, 7.501], [4.957, 4.532, 6.575], [5.914, 10.472, 7.973], [8.158, 0.074, 9.321], [1.022, 4.642, 8.464], [4.654, 8.32, 7.51], [7.513, 0.075, 12.433], [6.573, 8.903, 10.273], [7.579, 8.41, 7.802], [7.849, 2.363, 8.24], [4.73, 7.521, 15.318], [9.134, 9.117, 5.729], [8.866, 2.249, 10.765], [1.551, 3.405, 7.552], [6.978, 4.277, 9.87], [1.189, 8.236, 8.954], [1.624, 8.476, 17.585], [10.237, 7.504, 11.465], [3.985, 9.367, 11.894], [7.139, 3.821, 8.32], [3.316, 5.682, 11.871], [9.204, 5.132, 5.358], [10.238, 4.712, 12.894], [6.347, 9.361, 5.696], [3.873, 10.435, 6.098], [2.25, 4.97, 9.478], [7.5, 9.132, 11.718], [7.524, 7.031, 5.615], [6.671, 8.252, 12.797], [0.719, 1.72, 9.862], [2.306, 0.413, 6.24], [3.077, 0.896, 10.447], [7.704, 5.474, 5.953], [7.001, 9.549, 8.796], [0.225, 5.644, 5.746], [2.143, 3.384, 6.01], [7.676, 8.526, 6.176], [5.615, 3.677, 7.791], [6.231, 4.824, 5.546], [2.024, 1.841, 5.507], [4.56, 6.385, 9.739], [6.342, 1.836, 10.361], [0.423, 7.21, 5.29], [0.58, 5.734, 7.34], [1.295, 9.807, 5.574], [1.266, 4.502, 5.181], [0.193, 8.676, 6.014], [3.557, 5.106, 10.404], [5.961, 3.39, 10.84], [7.8, 1.601, 9.682], [8.942, 8.473, 11.398], [4.302, 1.869, 14.449], [3.853, 1.312, 12.959], [3.168, 0.244, 11.966], [9.204, 6.855, 21.984], [1.665, 10.379, 12.51], [7.454, 9.608, 23.758], [5.707, 8.319, 23.378], [9.308, 0.146, 18.149], [2.208, 4.335, 21.794], [9.167, 1.237, 14.576], [3.958, 1.925, 23.817], [5.456, 0.108, 18.12], [4.016, 5.531, 20.123], [6.022, 7.842, 18.397], [9.21, 3.076, 23.382], [0.456, 0.491, 22.284], [5.712, 4.327, 21.798], [0.46, 1.925, 23.811], [3.907, 0.26, 20.152], [0.542, 0.268, 20.128], [8.555, 2.568, 18.734], [9.205, 8.32, 23.377], [9.424, 9.492, 19.739], [3.951, 9.609, 23.752], [7.455, 7.168, 23.805], [3.51, 1.079, 15.64], [0.558, 8.224, 19.907], [3.939, 3.008, 20.033], [7.471, 5.092, 20.121], [7.456, 5.736, 22.278], [7.417, 0.978, 18.14], [8.856, 7.834, 18.773], [2.155, 5.82, 18.269], [5.469, 9.352, 19.636], [9.897, 5.037, 17.929], [2.134, 9.449, 19.545], [3.953, 7.17, 23.804], [3.956, 4.365, 23.75], [2.194, 4.209, 19.621], [2.299, 9.956, 16.064], [0.451, 9.611, 23.749], [3.954, 5.738, 22.278], [7.674, 7.93, 17.076], [9.297, 6.952, 16.367], [7.46, 1.923, 23.819], [3.956, 0.491, 22.29], [0.458, 4.366, 23.746], [4.092, 6.582, 18.28], [5.71, 9.578, 21.8], [2.206, 6.858, 21.98], [5.71, 3.074, 23.385], [2.209, 1.606, 21.996], [7.402, 10.429, 19.951], [5.706, 6.852, 21.988], [0.396, 5.629, 20.152], [2.203, 9.581, 21.794], [9.208, 4.33, 21.795], [2.209, 3.077, 23.38], [5.709, 1.602, 22.003], [3.986, 1.668, 18.544], [5.936, 2.493, 18.474], [9.206, 1.606, 21.998], [7.457, 0.488, 22.291], [0.52, 3.083, 19.844], [2.436, 2.924, 18.04], [4.341, 9.094, 15.462], [2.205, 8.322, 23.374], [3.762, 8.224, 19.549], [5.68, 4.182, 19.634], [0.455, 5.74, 22.272], [7.46, 4.364, 23.753], [9.2, 9.581, 21.798], [9.304, 4.198, 19.652], [0.329, 6.89, 18.354], [0.456, 7.17, 23.8], [1.726, 8.97, 14.435], [3.793, 6.552, 16.21], [6.3, 3.588, 12.358], [3.076, 5.241, 14.12], [10.116, 1.491, 15.49], [0.82, 5.063, 14.086], [4.858, 7.532, 11.816], [6.346, 7.52, 15.57], [0.637, 0.625, 15.925], [6.421, 9.82, 14.604], [5.411, 5.184, 17.996], [2.414, 0.319, 18.053], [1.395, 9.18, 13.152], [8.958, 4.149, 13.717], [9.744, 4.83, 15.762], [4.434, 6.936, 13.838], [7.47, 9.856, 16.537], [7.748, 2.186, 13.219], [0.461, 1.714, 18.119], [10.094, 2.69, 16.226]]}, "structure_after_r2SCAN": {"cell_angstrom": [10.5, 10.5, 29.0], "elements": "O O Si O Si O O O O O Si Si O O O O O O O Si O O Si O O O O O Si O O O O Si O Si O Si O O Si O O O Si O O O Si O Si Si Si Si Si O O O O O O O O O Si Si Si Si O Si O Si O O O Hf O O O O O O O Hf Hf O O O O O Hf Hf O O O O O O Hf Hf O O Hf O Hf O O Hf Hf O Hf Hf O O Hf O Hf O O Hf O O O O O O Hf O Hf O O Hf O O O Hf O Hf Hf O O Hf Hf O O O O Y B O Y O O Y O O B O Y O O Y Y O", "tags": "11101100100001111100010011001010101110101001101101000000001100000111111121221212111222211121221111211111122112211222122221212222112211121122211211111111111111111111", "positions_angstrom": [[0.47, 3.481, 11.782], [10.271, 4.09, 9.332], [1.843, 0.629, 9.443], [2.556, 7.418, 8.651], [10.367, 2.879, 10.416], [6.058, 1.459, 14.454], [2.048, 0.667, 7.824], [3.734, 3.728, 5.89], [1.438, 9.597, 9.749], [0.396, 8.59, 7.606], [4.088, 7.032, 8.3], [5.14, 9.681, 6.771], [4.251, 5.845, 7.213], [0.807, 8.092, 12.368], [4.091, 3.421, 14.463], [4.443, 3.739, 10.39], [0.305, 7.266, 9.893], [9.925, 5.925, 11.92], [7.866, 5.01, 7.501], [4.957, 4.532, 6.575], [5.914, 10.472, 7.973], [8.167, 0.067, 9.308], [1.022, 4.642, 8.464], [4.654, 8.32, 7.51], [7.575, 0.011, 12.33], [6.562, 8.877, 10.232], [7.579, 8.41, 7.802], [7.849, 2.363, 8.24], [4.712, 7.593, 15.166], [9.134, 9.117, 5.729], [8.877, 2.252, 10.746], [1.551, 3.405, 7.552], [6.978, 4.271, 9.867], [1.189, 8.236, 8.954], [1.846, 8.431, 17.413], [10.228, 7.424, 11.41], [3.999, 9.386, 11.771], [7.139, 3.821, 8.32], [3.304, 5.644, 11.851], [9.204, 5.132, 5.358], [10.339, 4.624, 12.788], [6.347, 9.361, 5.696], [3.873, 10.435, 6.098], [2.254, 4.951, 9.466], [7.51, 9.06, 11.653], [7.524, 7.031, 5.615], [6.657, 8.216, 12.73], [0.652, 1.659, 9.764], [2.306, 0.413, 6.24], [3.01, 0.971, 10.512], [7.704, 5.474, 5.953], [7.001, 9.549, 8.796], [0.225, 5.644, 5.746], [2.143, 3.384, 6.01], [7.676, 8.526, 6.176], [5.615, 3.677, 7.791], [6.231, 4.824, 5.546], [2.024, 1.841, 5.507], [4.56, 6.351, 9.721], [6.355, 1.824, 10.356], [0.423, 7.21, 5.29], [0.58, 5.734, 7.34], [1.295, 9.807, 5.574], [1.266, 4.502, 5.181], [0.193, 8.676, 6.014], [3.56, 5.074, 10.394], [5.972, 3.378, 10.841], [7.808, 1.591, 9.674], [8.905, 8.339, 11.313], [4.441, 1.858, 14.483], [3.834, 1.188, 13.096], [3.159, 0.226, 11.99], [9.496, 6.738, 21.754], [1.67, 10.308, 12.518], [7.747, 9.491, 23.528], [5.999, 8.202, 23.148], [9.567, 0.125, 17.94], [2.501, 4.218, 21.565], [9.268, 1.077, 14.4], [4.25, 1.808, 23.587], [5.718, -0.018, 17.873], [4.365, 5.401, 19.901], [6.316, 7.713, 18.296], [9.503, 2.959, 23.152], [0.748, 0.374, 22.054], [6.004, 4.21, 21.568], [0.752, 1.808, 23.581], [4.178, 0.172, 19.909], [0.784, 0.19, 19.904], [8.75, 2.542, 18.606], [9.497, 8.203, 23.147], [9.702, 9.414, 19.479], [4.244, 9.492, 23.522], [7.748, 7.05, 23.575], [3.805, 1.148, 15.823], [0.85, 8.155, 19.81], [4.244, 2.889, 19.674], [7.752, 5.042, 19.9], [7.748, 5.619, 22.048], [7.664, 0.89, 17.895], [9.335, 7.831, 18.265], [2.504, 5.724, 18.126], [5.72, 9.291, 19.438], [10.144, 5.135, 17.71], [2.42, 9.407, 19.394], [4.246, 7.052, 23.574], [4.248, 4.248, 23.52], [2.52, 4.075, 19.39], [2.421, 9.887, 15.954], [0.744, 9.493, 23.519], [4.247, 5.621, 22.048], [7.811, 7.814, 16.853], [8.767, 6.578, 15.71], [7.752, 1.806, 23.589], [4.249, 0.374, 22.06], [0.75, 4.249, 23.516], [4.454, 6.487, 18.128], [6.002, 9.461, 21.57], [2.499, 6.741, 21.75], [6.003, 2.956, 23.155], [2.501, 1.488, 21.766], [7.678, 10.302, 19.7], [5.998, 6.734, 21.758], [0.705, 5.538, 19.963], [2.496, 9.464, 21.564], [9.501, 4.213, 21.565], [2.501, 2.96, 23.15], [6.002, 1.485, 21.773], [4.232, 1.587, 18.112], [6.194, 2.399, 18.096], [9.499, 1.489, 21.768], [7.75, 0.371, 22.061], [0.787, 3.036, 19.595], [2.654, 2.885, 17.752], [4.284, 9.157, 15.242], [2.497, 8.204, 23.144], [4.019, 8.144, 19.316], [6.002, 4.039, 19.365], [0.748, 5.623, 22.043], [7.753, 4.247, 23.523], [9.492, 9.464, 21.568], [9.568, 4.152, 19.423], [0.759, 6.794, 18.327], [0.749, 7.053, 23.57], [1.694, 8.831, 14.402], [3.911, 6.574, 16.12], [6.328, 3.555, 12.351], [3.122, 5.196, 14.113], [10.202, 1.384, 15.318], [0.881, 4.977, 14.002], [4.839, 7.531, 11.749], [6.29, 7.697, 15.438], [0.831, 0.624, 15.7], [6.579, 9.797, 14.504], [5.76, 5.088, 17.749], [2.583, 0.27, 17.895], [1.382, 9.092, 13.124], [9.06, 3.983, 13.534], [9.7, 4.693, 15.613], [4.389, 6.944, 13.731], [7.739, 9.783, 16.339], [7.832, 2.128, 13.114], [0.69, 1.662, 17.915], [10.067, 2.541, 16.102]]}, "run_times": ["melt and quench of 2 cells with the learned potential PET-MAD, 64 runs (164 atoms): 1,966 to 5,581 s each on 4 vCPUs (AMD EPYC, Intel Xeon).", "r²SCAN relaxation, 127 runs (164 atoms): 121 to 955 s each on 16 vCPUs (AMD EPYC, Intel Xeon).", "HSE06 single point, 4 runs (164 atoms): 541 to 671 s each on 16 vCPUs (AMD EPYC)."]}